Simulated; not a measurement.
{"material": "P6₃/mmc Cr₂AlC(0001) on Cmcm Y₃Ge₄(001)", "family": "joints between two conductors", "design": {"substrate": "Y3Ge4", "film": "Cr2AlC", "fit": 1}, "method": "One abrupt interface between two stoichiometric slabs in vacuum, at 0 K, with the film strained to the substrate. Indices are on the axes of each space group's standard setting. Each crystal was relaxed beforehand in r²SCAN+rVV10 in VASP. The learned potential PET-MAD ranked its faces and endings, and with D3 chose the arrangement, and but for magnetic metals and some other magnets set the film's thinning and inner displacements and each slab's far face, which DFT holds as they are. r²SCAN+rVV10 in our DFT code (PAW, 480 eV, dipole correction) relaxed up to 6 Å on each side of the interface, and the same atoms of each slab alone, for up to three pairs of endings. The values are those of the pair with the highest work of separation less the cost of its two cuts, which is the potential's less what the bare slabs gain in DFT.", "check_against_measurements": {"summary": "The works were compared with published values for 30 pairs. The 6 pairs of solid elements, whose values rest on estimated surface energies, were 0.27 J/m² off (root mean square), but the 24 of a metal on a carbide, nitride or boride, mostly measured as liquid drops and then raised by 28% (the median by which the solid metals' calculated surface energies exceed their liquids' measured surface tensions), were 1.3 J/m² too high on average, and their differences hardly beat predicting none (1.15 against 1.26 J/m²). The work functions of 41 faces, nearly all of elements, were 0.31 eV off, and 0.11 eV too low on average. Works between other compounds, and the distance, are unchecked. About a fifth of the library was added after this comparison: most of its magnets, ordered alloys and semimetals, every crystal of over 24 atoms, and those with Pr, Nd or a noble gas.", "properties": {"work of separation": {"bar": "missed, with an error in a change of 1.18 J/m², against a bar of 0.45 and 1.44 for predicting no change", "least_change_taken_as_resolved": "1.45 J/m²"}, "contact potential": {"bar": "missed, with an error in a change of 0.41 eV, against a bar of 0.30 and 0.82 for predicting no change", "least_change_taken_as_resolved": "0.45 eV"}}}, "warnings": ["Cr₂AlC is taken to have no magnetic order, and so has no spin here, whether or not r²SCAN would give it a moment.", "Nothing tests how far the two crystals would react in time, or whether this interface could be grown. Other faces, endings or oxygen contents can give very different values."], "caution": "Some of these results are doubtful; see the notes after them.", "substrate": {"formula": "Y3Ge4", "space_group": "Cmcm", "lattice_lengths_A": [4.066, 10.633, 14.208], "face": "(001)", "cells_in_the_ending": 1, "outer_planes_before_relaxing": "Ge, YGe at 1.5 Å", "on_the_relaxed_bare_face": "each element's outermost atom lies at a depth of 0.0 Å for Ge and 1.1 Å for Y", "bare_work_function_eV": 4.38}, "film": {"formula": "Cr2AlC", "space_group": "P6_3/mmc", "lattice_lengths_A": [2.824, 2.824, 12.603], "face": "(0001)", "cells_in_the_ending": 1, "outer_planes_before_relaxing": "Cr, C at 1.1 Å, Cr at 2.1 Å", "on_the_relaxed_bare_face": "each element's outermost atom lies at a depth of 0.0 Å for Cr, 1.0 Å for C and 4.1 Å for Al", "note": "The lattice lengths are the unstrained crystal's, and the bare levels the strained film's.", "bare_work_function_eV": 4.68}, "fit": "12 cells of Cr₂AlC(0001) on 4 of Y₃Ge₄(001), with [11-20] along [1-10], in 86.5 Å² and 152 atoms; the film is strained by +3.6% and +0.7% in the plane and −1.8% along its normal", "values": {"work_of_separation_J_per_m2": 3.56, "shortest_distance_across_A": 2.44, "contact_potential_eV": 0.3}, "standard_errors": {}, "definitions": {"work_of_separation_J_per_m2": "The energy to part the interface into two relaxed slabs, with the film still strained.", "shortest_distance_across_A": "The shortest distance between an atom of the substrate and one of the film.", "contact_potential_eV": "The film's work function less the substrate's, on the bare faces that join."}, "search": ["the learned potential PET-MAD, with D3's dispersion, relaxed 96 placings of 6 pairs of endings, and has a work of separation of 3.47 J/m² for this one", "Y₃Ge₄ ends, before relaxing and in one cell of its face, in Ge, YGe at 1.5 Å", "Cr₂AlC ends, before relaxing and in one cell of its face, in Cr, C at 1.1 Å, Cr at 2.1 Å"], "other_endings": ["in the same DFT with Y₃Ge₄ ending in YGe, Ge at 1.5 Å, YGe at 3.0 Å, which ranks 0.29 J/m² behind: contact potential +0.64 eV and work of separation 3.35 J/m², with a bare work function of 4.05 eV for Y₃Ge₄ and Cr–Ge nearest across (its joined cell's furthest atom, of Ge, moved 1.16 Å)", "in the same DFT with Y₃Ge₄ ending in YGe, YGe at 2.2 Å, which ranks 0.39 J/m² behind: contact potential +1.71 eV and work of separation 3.17 J/m², with a bare work function of 2.97 eV for Y₃Ge₄ and Cr–Ge nearest across (its joined cell's furthest atom, of Ge, moved 0.97 Å; less sure, for the start of a reaction or of mixing)"], "bonding": "shortest distance across 2.44 Å (Cr–Ge, the film's atom first); contacts within 1.17 times their covalent radii and 0.7 Å of both atoms' shortest: Cr–Ge 27.8 per nm² at 2.44–2.73 Å, Cr–Y 6.9 per nm² at 3.05–3.22 Å", "structure": {"cell_A": [[-2.033, 5.317, 0.0], [-14.232, -5.317, 0.0], [0.0, 0.0, 38.4]], "symbols": "Y Ge Y Ge Ge Y Ge Y Ge Y Ge Ge Y Ge Y Ge Y Ge Ge Y Ge Y Ge Y Ge Ge Y Ge Y Ge Y Ge Ge Y Ge Y Ge Y Ge Ge Y Ge Y Ge Y Ge Ge Y Ge Y Ge Y Ge Ge Y Ge Al Cr C Cr Al Cr C Cr Al Cr C Cr Al Cr C Cr Al Cr C Cr Al Cr C Cr Al Cr C Cr Al Cr C Cr Al Cr C Cr Al Cr C Cr Al Cr C Cr Al Cr C Cr Al Cr C Cr Al Cr C Cr Al Cr C Cr Al Cr C Cr Al Cr C Cr Al Cr C Cr Al Cr C Cr Al Cr C Cr Al Cr C Cr Al Cr C Cr Al Cr C Cr Al Cr C Cr", "substrate_atoms": 56, "positions_from_the_learned_potential_A": [[-10.16, 1.81, 6.94], [-6.1, -1.36, 6.95], [-8.13, -0.57, 9.0], [-8.13, 2.36, 8.97], [-6.1, -1.3, 11.03], [-10.17, 1.78, 11.18], [-12.2, -0.0, 12.56], [-6.1, -1.8, 13.94], [-10.17, 1.28, 14.11], [-8.23, 0.67, 16.42], [-8.15, -2.37, 16.06], [-9.53, 1.82, 19.15], [-5.94, -1.38, 18.18], [-11.55, -0.13, 18.98], [-6.1, 1.81, 6.94], [-4.07, 3.95, 6.95], [-4.07, -0.57, 9.0], [-4.06, 2.36, 8.97], [-4.07, 4.02, 11.03], [-6.1, 1.78, 11.18], [-8.13, -0.0, 12.56], [-4.07, 3.51, 13.94], [-6.1, 1.28, 14.11], [-4.07, 0.62, 16.03], [-6.16, 3.01, 15.97], [-6.6, 1.44, 19.0], [-4.53, 3.6, 18.17], [-8.54, -0.56, 19.16], [-2.03, 1.81, 6.94], [-14.24, -1.36, 6.95], [-2.03, 4.75, 9.0], [-14.23, -2.96, 8.97], [-14.23, -1.3, 11.03], [-2.03, 1.78, 11.18], [-4.07, -0.0, 12.56], [-14.23, -1.8, 13.94], [-2.03, 1.28, 14.11], [-14.17, -4.9, 16.2], [-1.99, 2.8, 16.28], [-2.03, 3.2, 19.16], [-13.67, -2.21, 18.29], [-3.87, 0.8, 19.0], [-12.2, -3.5, 6.94], [-10.17, -1.36, 6.95], [-12.2, -0.57, 9.0], [-10.16, -2.96, 8.97], [-10.17, -1.3, 11.03], [-12.2, -3.54, 11.18], [0.0, 0.0, 12.56], [-10.17, -1.8, 13.94], [-12.2, -4.04, 14.11], [-12.17, 0.35, 16.01], [-12.09, -2.5, 15.99], [-14.28, 0.51, 18.92], [-10.16, -2.61, 18.23], [-0.9, 0.61, 19.01], [-5.7, -1.18, 31.46], [-6.43, 3.1, 29.31], [-4.11, -0.59, 28.28], [-5.69, -1.18, 27.22], [-6.4, 3.12, 25.15], [-5.66, -1.18, 23.08], [-4.09, -0.63, 21.99], [-6.44, 3.05, 20.94], [-8.58, -0.73, 31.46], [-7.28, -1.77, 29.31], [-6.99, -0.14, 28.28], [-8.57, -0.73, 27.22], [-7.26, -1.75, 25.16], [-8.58, -0.72, 23.11], [-6.97, -0.16, 22.08], [-7.3, -1.78, 21.01], [-6.72, 1.48, 31.46], [-5.42, 0.44, 29.31], [-5.13, 2.07, 28.28], [-6.71, 1.48, 27.22], [-5.38, 0.45, 25.16], [-6.68, 1.48, 23.1], [-5.14, 2.04, 22.01], [-5.42, 0.4, 20.99], [-9.6, 1.92, 31.46], [-8.3, 0.89, 29.31], [-8.01, 2.51, 28.28], [-9.59, 1.93, 27.22], [-8.28, 0.91, 25.16], [-9.6, 1.96, 23.11], [-7.99, 2.54, 22.06], [-8.29, 0.89, 21.11], [-10.44, -2.95, 31.46], [-11.18, 1.33, 29.31], [-8.86, -2.36, 28.28], [-10.43, -2.95, 27.22], [-11.17, 1.36, 25.16], [-10.45, -2.9, 23.07], [-8.88, -2.32, 22.04], [-11.17, 1.35, 21.01], [-13.32, -2.51, 31.46], [-12.02, -3.54, 29.31], [-11.74, -1.92, 28.28], [-13.31, -2.5, 27.22], [-12.01, -3.52, 25.15], [-13.31, -2.47, 23.06], [-11.76, -1.87, 22.01], [-12.04, -3.51, 20.98], [-11.46, -0.29, 31.46], [-10.16, -1.33, 29.31], [-9.87, 0.3, 28.28], [-11.45, -0.29, 27.22], [-10.16, -1.3, 25.16], [-11.48, -0.26, 23.1], [-9.9, 0.32, 22.09], [-10.18, -1.25, 20.98], [-14.34, 0.15, 31.46], [-13.04, -0.89, 29.31], [-12.75, 0.74, 28.28], [-14.33, 0.15, 27.22], [-13.03, -0.87, 25.16], [-14.34, 0.17, 23.08], [-12.78, 0.79, 22.04], [-13.03, -0.81, 20.97], [-0.96, 0.6, 31.46], [-15.92, -0.44, 29.31], [-13.6, -4.13, 28.28], [-0.95, 0.6, 27.22], [-15.91, -0.44, 25.15], [-0.93, 0.58, 23.07], [-13.59, -4.1, 22.03], [-15.89, -0.43, 20.99], [-3.84, 1.04, 31.46], [-2.53, 0.0, 29.31], [-2.25, 1.63, 28.28], [-3.83, 1.04, 27.22], [-2.51, 0.0, 25.14], [-3.82, 1.0, 23.06], [-2.25, 1.6, 22.03], [-2.51, -0.02, 20.96], [-1.97, 3.25, 31.46], [-14.9, -3.1, 29.31], [-14.62, -1.47, 28.28], [-1.96, 3.26, 27.22], [-14.89, -3.09, 25.14], [-1.96, 3.25, 23.06], [-14.6, -1.46, 22.01], [-14.92, -3.11, 20.99], [-4.85, 3.7, 31.46], [-3.55, 2.66, 29.31], [-3.27, 4.29, 28.28], [-4.84, 3.7, 27.22], [-3.53, 2.66, 25.14], [-4.83, 3.68, 23.03], [-3.25, 4.26, 22.0], [-3.55, 2.6, 20.96]], "relaxed_positions_A": [[-10.16, 1.81, 6.94], [-6.1, -1.36, 6.95], [-8.13, -0.57, 9.0], [-8.13, 2.36, 8.97], [-6.1, -1.3, 11.03], [-10.17, 1.78, 11.18], [-12.2, 0.0, 12.56], [-6.1, -1.8, 13.94], [-10.17, 1.28, 14.11], [-8.25, 0.69, 16.42], [-8.18, -2.35, 16.05], [-9.47, 1.8, 19.16], [-5.93, -1.38, 18.17], [-11.52, -0.17, 19.03], [-6.1, 1.81, 6.94], [-4.07, 3.95, 6.95], [-4.07, -0.57, 9.0], [-4.06, 2.36, 8.97], [-4.07, 4.02, 11.03], [-6.1, 1.78, 11.18], [-8.13, 0.0, 12.56], [-4.07, 3.51, 13.94], [-6.1, 1.28, 14.11], [-4.05, 0.63, 16.02], [-6.16, 3.02, 15.98], [-6.61, 1.41, 19.02], [-4.53, 3.57, 18.2], [-8.51, -0.55, 19.15], [-2.03, 1.81, 6.94], [-14.24, -1.36, 6.95], [-2.03, 4.75, 9.0], [-14.23, -2.96, 8.97], [-14.23, -1.3, 11.03], [-2.03, 1.78, 11.18], [-4.07, 0.0, 12.56], [-14.23, -1.8, 13.94], [-2.03, 1.28, 14.11], [-14.18, -4.87, 16.16], [-1.99, 2.83, 16.34], [-1.98, 3.26, 19.13], [-13.57, -2.31, 18.36], [-3.9, 0.77, 19.03], [-12.2, -3.5, 6.94], [-10.17, -1.36, 6.95], [-12.2, -0.57, 9.0], [-10.16, -2.96, 8.97], [-10.17, -1.3, 11.03], [-12.2, -3.54, 11.18], [0.0, 0.0, 12.56], [-10.17, -1.8, 13.94], [-12.2, -4.04, 14.11], [-12.19, 0.35, 16.0], [-12.07, -2.51, 16.02], [-14.26, 0.41, 18.97], [-10.1, -2.64, 18.28], [-0.88, 0.56, 19.01], [-5.69, -1.18, 31.44], [-6.42, 3.1, 29.3], [-4.1, -0.59, 28.27], [-5.68, -1.18, 27.21], [-6.38, 3.12, 25.15], [-5.66, -1.19, 23.07], [-4.09, -0.63, 22.0], [-6.42, 3.04, 20.97], [-8.57, -0.74, 31.44], [-7.27, -1.78, 29.3], [-6.98, -0.15, 28.27], [-8.56, -0.74, 27.21], [-7.24, -1.75, 25.16], [-8.57, -0.74, 23.12], [-6.96, -0.17, 22.08], [-7.3, -1.79, 21.01], [-6.71, 1.48, 31.44], [-5.4, 0.44, 29.3], [-5.12, 2.07, 28.27], [-6.7, 1.48, 27.21], [-5.37, 0.45, 25.15], [-6.66, 1.48, 23.1], [-5.11, 2.04, 22.01], [-5.39, 0.43, 21.01], [-9.59, 1.92, 31.44], [-8.28, 0.88, 29.3], [-8.0, 2.51, 28.27], [-9.58, 1.92, 27.21], [-8.26, 0.9, 25.16], [-9.59, 1.93, 23.12], [-7.98, 2.52, 22.06], [-8.26, 0.88, 21.12], [-10.43, -2.95, 31.44], [-11.16, 1.33, 29.3], [-8.85, -2.36, 28.27], [-10.42, -2.95, 27.21], [-11.16, 1.35, 25.15], [-10.43, -2.92, 23.05], [-8.86, -2.34, 22.04], [-11.14, 1.32, 21.02], [-13.31, -2.51, 31.44], [-12.01, -3.55, 29.3], [-11.73, -1.92, 28.27], [-13.3, -2.51, 27.21], [-12.0, -3.52, 25.14], [-13.31, -2.49, 23.05], [-11.74, -1.89, 22.01], [-12.01, -3.54, 21.01], [-11.45, -0.29, 31.44], [-10.15, -1.33, 29.3], [-9.86, 0.29, 28.27], [-11.44, -0.29, 27.21], [-10.14, -1.32, 25.16], [-11.46, -0.28, 23.1], [-9.87, 0.3, 22.11], [-10.16, -1.26, 21.0], [-14.33, 0.15, 31.44], [-13.03, -0.89, 29.3], [-12.74, 0.74, 28.27], [-14.32, 0.15, 27.21], [-13.02, -0.88, 25.15], [-14.33, 0.16, 23.08], [-12.75, 0.77, 22.05], [-13.01, -0.82, 20.99], [-0.95, 0.59, 31.44], [-15.91, -0.45, 29.3], [-13.59, -4.14, 28.27], [-0.93, 0.59, 27.21], [-15.89, -0.44, 25.15], [-0.94, 0.57, 23.06], [-13.58, -4.12, 22.03], [-15.88, -0.44, 20.99], [-3.83, 1.03, 31.44], [-2.52, -0.0, 29.3], [-2.24, 1.62, 28.27], [-3.81, 1.04, 27.21], [-2.5, -0.0, 25.14], [-3.8, 1.01, 23.06], [-2.23, 1.6, 22.03], [-2.51, 0.0, 20.96], [-1.96, 3.25, 31.44], [-14.89, -3.11, 29.3], [-14.61, -1.48, 28.27], [-1.95, 3.25, 27.21], [-14.87, -3.09, 25.14], [-1.95, 3.25, 23.06], [-14.6, -1.47, 22.02], [-14.92, -3.12, 20.98], [-4.84, 3.69, 31.44], [-3.54, 2.65, 29.3], [-3.25, 4.28, 28.27], [-4.83, 3.69, 27.21], [-3.52, 2.66, 25.14], [-4.8, 3.68, 23.02], [-3.24, 4.27, 22.0], [-3.51, 2.6, 20.96]], "largest_force_eV_per_A": 0.008}, "notes_on_the_results": {"warnings": ["The joined cell has rearranged, moving an atom of Ge in Y₃Ge₄ by 2.2 Å, and another search could end elsewhere."]}, "run_times": ["structure search with the learned potential PET-MAD and D3 (152 atoms): 291 s on 16 vCPUs (AMD EPYC).", "r²SCAN+rVV10 relaxation of a slab in our DFT code, 7 runs (56 to 152 atoms): 68 to 1,224 s each on 16 vCPUs (AMD EPYC).", "r²SCAN+rVV10 single point of a slab in our DFT code, 7 runs (56 to 152 atoms): 46 to 280 s each on 16 vCPUs (AMD EPYC, Intel Xeon)."]}